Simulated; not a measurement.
{"film": "amorphous InGaZnO₄ of low density (5.24 g/cm³)", "defect": "one added H", "method": "Plane-wave PAW DFT in VASP 6.6.1, with the potentials In_d, Ga_d_GW, Zn, O and H, at 450 eV, in a periodic amorphous cell of about 72 metal atoms, made self-consistent at the one k-point (¼, ¼, ¼). Each run begins with a rough one in PBEsol, which in a charged cell gives a BRMIX warning, as it starts from neutral atoms. Every run is a single point at a structure that r²SCAN relaxed in our DFT code, in a cell that a learned potential had quenched. A defect's structure is a minimum from a search about one site. It needn't be the lowest there, nor its charge the stable one. The cell has one defect for about 100 O, and a uniform background cancels any charge. Its O are matched to the perfect film's by the least movement, which also names any vacant site, and a distance from the defect is from the nearest of that site and its H. r²SCAN and LAK are meta-GGAs, and HSE06 is a screened hybrid. A quadrupole coupling, as NMR sees it, is C_Q = eQV_zz/h, where V_zz is the largest principal value in size of the electric field gradient at the nucleus, with the atoms at rest and no spin. η is that tensor's asymmetry, from 0 to 1, and near 1 the sign of C_Q means little. Q is 2.85783 for ²H, −25.58 for ¹⁷O, 772 for ¹¹⁵In, 107 for ⁷¹Ga and 122 for ⁶⁷Zn, in mb (Pyykkö, Mol. Phys. 116, 1328, 2018), the last good to 8%. The cores are frozen, so their polarisation is left out. The atoms described are any H, any hydroxyl's O, the nearest metal to any H on metal and, where electrons are trapped, the nearby metal or pair of metals whose spheres gain most s electrons in r²SCAN. Beside an H, those must also match the metals that hold the electrons in our DFT code. If that leaves no O or no metal, the most changed one is added, which is that within 4 Å whose 1s level the defect moves most, up or down. In, Ga and Zn count as bonded to O within 2.65, 2.35 and 2.5 Å, and to H within 2.45, 2.2 and 2.25, and H to O within 1.3.", "film's_making": "The film is modelled by 8 cubic, periodic and stoichiometric cells of 168 atoms, with no surface and no hydrogen of their own. A learned potential cooled each from a melt, at 10 K/ps from 1,900 to 700 K, in a swollen box that it then released, which left it less dense, with wider voids. r²SCAN relaxed the cells to zero pressure, though a cube keeps a shear stress of about 1 GPa, and aged them: it put a vacancy (neutral, and +2) or a proton at each O, or a hydride beside each metal atom, relaxed, undid that and relaxed again, and kept any form that was over 0.04 eV lower with no O–O or metal–metal bond. A wider search can still find lower ones. A sputtered or ALD film isn't made so, and its structure may differ.", "known_errors": "Against PySCF's r²SCAN with all electrons in 11 small molecules, the gradients at In, Ga and Zn were on average 10 to 12% too small with the usual potentials, and 2 to 4% with semicore ones, which free the next s and p shells. With either they were about 4% too small at O, and 3% too large at H. In four cells of amorphous InGaZnO₄, semicore potentials raised In's by 10%, Ga's by 9% and Zn's by 4%. No value here is corrected for that. In five defects' cells with the usual potentials, a cutoff of 600 eV or four k-points moved an element's in r²SCAN by under 1% on average. No larger cell was tried, and no second code has repeated a film.", "lab_check": "Against seven measured couplings of Zn, Ga and O in crystalline oxides and hydroxides, r²SCAN's median miss was 20%, which misses our bar of 15%, LAK's 20% and HSE06's 18%. r²SCAN's were 20 to 26% too small at three Ga, 43% at the one Zn, and up to 17% too large at three O. With semicore potentials, which we tried afterwards, its median miss was 18%. We found none at In or H, or in a film.", "series": "Quadrupole couplings: added H atoms in amorphous InGaZnO₄ of low density (5.24 g/cm³)", "cell": {"name": "cell 1, site 110", "atoms_with_no_defect": "In24 Ga24 Zn24 O96", "side_Å": 13.43, "film's_density_g/cm³": 5.24}, "charge": "+1", "hydrogen_is": "a hydroxyl", "atoms_within_4_Å_of_the_defect_or_described_below,_by_their_numbers_in_this_cell,_xyz_in_Å": "H 168: 0.00 0.00 0.00; O 143: 0.14 -0.87 -0.43; O 110: -0.10 1.58 1.22; Ga 34: 1.73 -1.54 0.32; Zn 63: -1.69 1.80 0.16; O 148: -1.50 1.23 -1.68; In 12: -0.34 -0.64 -2.53; O 150: 2.02 -0.57 1.83; Ga 29: 0.99 0.82 2.48; O 149: 2.96 -0.88 -0.88; O 144: -3.25 0.66 0.54; Zn 67: -3.11 -0.06 -1.44; O 97: -2.24 -1.36 -2.52; O 137: 1.75 -3.37 0.33; O 139: 0.10 0.09 3.86; O 132: 1.24 -1.79 -3.29", "about_this_form": ["A wider search in r²SCAN has since found a lower form at this site and charge.", "The film doesn't go back once this defect is undone, so its changes include a lasting rearrangement."], "nuclei": [{"nucleus": "²H of atom 168", "is": "a hydroxyl's H", "neighbours_(and_how_many_O_each_metal_has)": "nearest O at 0.977 and 2.00 Å; its O has Ga at 1.88 Å (4 O), In at 2.17 Å (5 O)", "C_Q_MHz": {"r²SCAN": 0.26, "LAK": 0.259, "HSE06": 0.261}, "η": {"r²SCAN": 0.1, "LAK": 0.11, "HSE06": 0.1}}, {"nucleus": "¹⁷O of atom 143", "is": "a hydroxyl's O", "neighbours_(and_how_many_O_each_metal_has)": "Ga at 1.88 Å (4 O), In at 2.17 Å (5 O); H at 0.977 Å", "from_the_defect_Å": 0.98, "in_the_perfect_film": "Ga at 1.83 Å (4 O), Zn at 2.03 Å (4 O), In at 2.10 Å (5 O)", "moved_from_there_Å": 0.25, "in_the_perfect_film_in_r²SCAN": {"C_Q_MHz": 5.52, "η": 0.37}, "C_Q_MHz": {"r²SCAN": 6.78, "LAK": 6.53, "HSE06": 6.91}, "η": {"r²SCAN": 0.74, "LAK": 0.87, "HSE06": 0.71}}, {"nucleus": "¹¹⁵In of atom 12", "is": "the most changed metal within 4 Å", "neighbours": "O at 2.03, 2.08, 2.09, 2.17 and 2.36 Å; nearest metal Zn at 3.03 Å", "from_the_defect_Å": 2.63, "in_the_perfect_film": "O at 2.04, 2.09, 2.10, 2.10 and 2.42 Å; nearest metal Zn at 3.04 Å", "moved_from_there_Å": 0.11, "in_the_perfect_film_in_r²SCAN": {"C_Q_MHz": 213, "η": 0.2}, "C_Q_MHz": {"r²SCAN": 243, "LAK": 238, "HSE06": 256}, "η": {"r²SCAN": 0.51, "LAK": 0.52, "HSE06": 0.53}}], "other_atoms_within_4_Å": {"columns": "the atom (and its neighbours), its distance from the defect in Å, C_Q in MHz in the perfect film in r²SCAN, the same here in r²SCAN, LAK and HSE06, and η here in r²SCAN", "rows": ["O 110 (InGaZn) 2.00 4.59 4.34 3.88 4.63 0.49", "Ga 34 (4 O) 2.34 -10.8 -11.9 -12.1 -12.5 0.53", "Zn 63 (4 O) 2.47 25.3 -13.4 -13.7 -14.1 0.67", "O 148 (In2Zn2) 2.57 -3.23 -2.45 -2.18 -2.62 0.68", "O 150 (InGa2) 2.78 5.13 5.71 5.35 5.89 0.62", "Ga 29 (4 O) 2.79 14.0 -13.8 -13.8 -14.4 0.73", "O 149 (Ga3) 3.21 4.99 4.81 4.39 5.06 0.65", "O 144 (InZn3) 3.35 2.63 -3.58 -3.30 -3.80 0.35", "Zn 67 (4 O, was 3 O) 3.43 46.6 -26.4 -26.5 -27.6 0.91", "O 97 (In2Zn) 3.64 3.05 4.19 3.82 4.36 0.15", "O 137 (InGa2) 3.82 5.55 5.67 5.30 5.80 0.75", "O 139 (InGaZn) 3.87 4.75 5.05 4.67 5.21 0.42", "O 132 (InGaZn) 3.94 5.23 5.25 4.85 5.47 0.47"]}, "run_times": ["r²SCAN ground state, with core levels and field gradients, in VASP, 2 runs (168 to 169 atoms): 594 to 1,159 s each on 16 vCPUs (AMD EPYC, Intel Xeon).", "LAK ground state, with core levels and field gradients, in VASP (169 atoms): 711 s on 16 vCPUs (Intel Xeon).", "HSE06 ground state, with core levels and field gradients, in VASP (169 atoms): 2,621 s on 16 vCPUs (Intel Xeon)."]}